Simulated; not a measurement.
{"material": "amorphous Si₂₄Ge₁₆S₄₄Se₁₆", "nominal_atomic_percent": {"Ge": 16.0, "S": 44.0, "Se": 16.0, "Si": 24.0}, "how_its_cells_were_made": "A learned potential (a NEP) cooled 6 melts of about 100 atoms (starting temperature 1200 K) at 0.7 K/ps, under 0.3 GPa, and another, PET-MAD, annealed them. VASP, in r²SCAN+rVV10 without spin, then relaxed each glass's atoms and volume at 0 K. The melts were cooled under a load, which was chosen to bring six trial glasses near their measured densities. So fast a quench leaves more disorder than a real glass has, and the composition may really crystallise or unmix.", "cell": "Number 3 of 6. One cell's values scatter about the glass's.", "atoms_in_the_cell": {"Ge": 16, "S": 44, "Se": 16, "Si": 24}, "structure": {"method": "A learned potential's quench, last relaxed in r²SCAN+rVV10 by our DFT code.", "cubic_cell_side_angstrom": 14.026, "positions_angstrom": {"Ge": [[3.27, 7.64, 12.76], [12.95, 13.41, 1.36], [10.44, 1.2, 13.04], [2.0, 2.47, 8.1], [4.65, 10.58, 7.2], [5.94, 9.1, 0.56], [13.73, 5.46, 13.43], [9.28, 8.67, 10.72], [7.22, 8.39, 12.37], [12.42, 1.59, 8.64], [2.44, 12.11, 10.71], [3.95, 10.51, 9.65], [8.4, 2.79, 0.08], [2.01, 8.93, 9.03], [6.02, 9.87, 10.79], [3.58, 4.15, 9.25]], "S": [[3.78, 6.42, 8.81], [4.92, 5.81, 5.44], [1.77, 6.72, 3.39], [12.1, 6.17, 8.88], [1.86, 0.67, 4.57], [2.24, 4.37, 1.02], [0.17, 0.23, 7.73], [5.0, 12.36, 1.38], [0.21, 11.72, 5.4], [9.29, 8.78, 2.03], [12.19, 3.22, 6.97], [7.07, 7.05, 7.52], [8.98, 5.16, 13.74], [6.41, 13.35, 8.79], [11.8, 6.39, 5.3], [3.57, 1.45, 1.55], [9.43, 2.36, 4.25], [0.7, 5.74, 7.09], [10.97, 0.9, 1.41], [2.97, 0.95, 9.63], [12.96, 8.99, 6.93], [7.82, 10.15, 9.18], [3.78, 3.85, 11.55], [12.62, 9.17, 3.42], [5.66, 3.8, 8.32], [4.05, 9.97, 13.25], [9.21, 12.17, 13.98], [6.52, 8.91, 4.43], [12.12, 10.19, 0.51], [8.56, 2.11, 7.79], [6.96, 3.36, 1.81], [2.52, 9.29, 6.6], [0.65, 3.85, 4.26], [7.68, 14.02, 2.15], [1.37, 1.65, 12.72], [1.94, 12.53, 0.29], [6.84, 11.77, 11.89], [8.35, 6.26, 4.28], [9.5, 13.28, 9.81], [3.41, 12.53, 6.65], [12.96, 5.48, 1.62], [1.25, 7.88, 0.01], [14.02, 1.77, 1.55], [6.98, 2.86, 12.29]], "Se": [[4.67, 0.24, 12.38], [6.21, 1.68, 4.93], [2.74, 9.86, 2.74], [12.56, 13.28, 12.84], [9.71, 9.42, 5.66], [10.6, 12.04, 3.34], [6.16, 6.33, 11.54], [4.5, 6.95, 0.87], [10.91, 10.51, 11.2], [0.18, 3.22, 9.78], [9.4, 4.88, 10.38], [11.83, 6.87, 12.5], [8.89, 13.24, 6.13], [0.8, 11.23, 8.97], [12.52, 0.76, 4.51], [11.97, 3.2, 12.7]], "Si": [[1.88, 2.32, 0.64], [3.21, 1.82, 11.55], [0.21, 13.83, 5.68], [7.69, 12.14, 10.03], [8.54, 8.37, 4.0], [9.62, 13.3, 1.71], [11.02, 10.03, 2.32], [0.32, 1.84, 3.71], [12.93, 6.88, 7.06], [5.37, 5.75, 7.57], [0.78, 5.04, 2.48], [11.73, 8.5, 5.24], [6.67, 6.99, 5.41], [8.34, 0.03, 8.19], [10.64, 5.01, 12.28], [7.73, 4.79, 11.93], [13.29, 4.53, 8.17], [7.63, 1.93, 3.18], [8.31, 1.4, 5.8], [2.49, 7.82, 1.73], [3.36, 11.07, 0.94], [3.73, 13.73, 0.35], [11.1, 11.51, 13.18], [1.76, 11.28, 6.83]]}}, "density": {"method": "The volume that VASP's r²SCAN+rVV10 gave after the learned potential's quench.", "known_error": "It was about 4% under the measured density in 32 chalcogenide glasses and films.", "g_per_cm3": 2.71}, "thermal_conductivity": {"method": "Calculated by the harmonic theory of Allen and Feldman, in r²SCAN+rVV10 without spin, by our plane-wave PAW DFT code. That relaxed the cell's atoms again at its volume, to 0.003 eV/Å, and found its force constants by perturbation theory, at 300 eV and Γ. They were interpolated to 4×4×4 wavevectors, with the long-ranged forces of the Born charges. A mode's diffusivity sums its couplings to the others by the heat flux, and we gave that sum's delta function a Gaussian's standard deviation of 0.65 meV, which is four spacings of the lower half of the modes. The modes have Bose–Einstein statistics, and the structure is frozen at every temperature. Anharmonicity, the long free paths of sound waves, any electrons' heat and a film's interfaces are left out.", "known_error": "It usually reads low, and it failed its check on changes. For about 35 chalcogenide glasses and films at room temperature, it gave a median of about 0.75 of the measured value, and 0.6 to 1.15 for eight in ten. Most bulk selenides read about 0.7, as did Ge₂Sb₂Te₅, the best-measured film, while one laboratory's films and two Te-rich glasses mostly read high. It followed the changes among bulk Ge–Ga–Se glasses, but among like tellurides it did worse than assuming none. Other temperatures are unchecked, and many such glasses soften or crystallise below 600 K.", "cautions": ["Some of these results are doubtful; see the notes after them."], "at_300_k_w_per_m_k": 0.194, "along_x_y_and_z_at_300_k_w_per_m_k": [0.154, 0.231, 0.197], "by_temperature_w_per_m_k": {"100 K": 0.157, "150 K": 0.174, "200 K": 0.184, "250 K": 0.19, "300 K": 0.194, "400 K": 0.199, "500 K": 0.201, "600 K": 0.202}, "notes_on_the_results": {"cautions": ["In this cell, some interpolated modes away from Γ are imaginary, and are left out."]}}, "dielectric_response": {"method": "Perturbation theory in r²SCAN+rVV10 by our DFT code, on one shifted k-point, with the ions' part from the harmonic modes at Γ. One soft mode can dominate that part in a cell.", "known_error": "These weren't checked against measurements, and defect levels in a quenched cell's gap can inflate them. In 99 chalcogenide cells the electronic constant was a median 6% above that of a method in VASP, and the static one 9%.", "electronic_dielectric_constant": 4.9, "static_dielectric_constant": 8.2, "mean_born_charges_e": {"Ge": 1.47, "S": -1.41, "Se": -1.21, "Si": 2.42}}, "run_times": ["r²SCAN+rVV10 relaxation, perturbation theory with a field and Allen–Feldman sums in our DFT code (100 atoms): 710 s on 16 vCPUs (Intel Xeon)."]}